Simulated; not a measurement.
{"formula": "SrRu2O8", "space_group": "R-3", "property": "magnetic ground state among collinear orders", "method": {"name": "r²SCAN", "program": "dft", "known_error": "On oxides and halides that come out as metals without a U in our tests, it told rightly whether a magnet has a net moment or is an antiferromagnet in 25 of 44, and gave moments to 32 of 38 that have no magnetic order. Its competing phases and elements may have used one too. Put on one zero, their energies agreed within 0.13 meV per atom in nine of ten, but about one magnetic run in fifty ended in another state."}, "notes": ["The moments are spins alone, and a site's is that within a sphere whose radius is about 0.4 of its atom's shortest bond. That holds only a third to three quarters of a 4d or 5d ion's spin.", "A label such as O2 counts that element's sites, in the structure's order.", "The polarisation is averaged over about 0.1 eV.", "Without a U, r²SCAN can turn an insulating oxide or halide with moments into a metal.", "r²SCAN can give a metal moments that are too large, or that the real one lacks, and can choose the wrong order."], "caution": "Some of these results are doubtful; see the notes after them.", "structure": {"cell": {"a": 6.955, "c": 12.511}, "sites": [["Sr", "3a", 0, 0, 0], ["Ru", "6c", 0, 0, 0.3394], ["O", "6c", 0, 0, 0.202], ["O", "18f", 0.0586, 0.2556, 0.6119]], "relaxed_in": "r²SCAN", "starting_structure": "a calculated one from the Alexandria database"}, "values": {"magnetic_order": "ferromagnetic", "kind_of_order_is_decided_in_this_method": true, "net_moment_μB_per_formula_unit": 2.0, "magnetisation_T": 0.13, "site_moments_μB": {"Ru": 0.4, "O2": 0.08, "O1": 0.09}, "spin_polarisation_at_fermi_level_percent": 100, "whole_band_gap_of_the_insulating_spin_eV": 2.79}, "ground_state": {"method": "r²SCAN", "program": "dft", "energy_above_hull_meV_per_atom": 84}, "notes_on_the_results": {"notes": ["By their coarse meshes of k-points, the list's energies can be several meV off.", "The runs in the list of orders had another structure, spin state or filling of the orbitals than the ground state, so their energies don't measure the coupling of its spins.", "The crystal's relaxation began in space group C2/c with 22 atoms in the primitive cell, and ended within 0.03 Å of the higher symmetry of space group R-3.", "This is the lowest state found from 22 collinear starts. The list's distances and energies, per Ru, are from rougher runs with fewer k-points, on one structure from earlier in the search, far from the final one. With the two compared states relaxed and with the full k-points, the best other state lies 9.6 meV per Ru higher. The list leaves out further states, from +21 up.", "Parallel spins gain 61 meV per Ru by a distortion that changes the crystal's symmetry, to which an opposed order led, and the comparison allows for that.", "It is a half-metal, with its gap in the minority spin.", "The ground state leaves out spin–orbit coupling, which is strong on Ru, and can change or remove the moments, and with them the order and any gap."]}}